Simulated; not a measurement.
{"title": "Selective deposition: MoCl₅ [molybdenum pentachloride] on a layer of the inhibitor SiMe₂(NMe₂)₂ [bis(dimethylamino)dimethylsilane] on amorphous HfO₂ with 6.7 OH per nm²", "layer": {"each_molecule_binds_by": "SiMe₂(NMe₂)₂ + H* → SiC₄H₁₂N* + C₂H₇N", "molecules_in_the_full_cell": 2, "molecules_per_nm2": 1.7, "note": "The layer is taken as given here, whether or not it would form and last at a process's temperature."}, "notation": "A star marks what is bound to the surface, and an inhibitor's group is written as its formula in square brackets.", "series": [{"series": "Selective deposition: MoCl₅ [molybdenum pentachloride] on a layer of SiMe₂(NMe₂)₂ [bis(dimethylamino)dimethylsilane] on each surface", "what_changes": "the surface"}, {"series": "Selective deposition: each precursor on a layer of SiMe₂(NMe₂)₂ [bis(dimethylamino)dimethylsilane] on amorphous HfO₂ with 6.7 OH per nm²", "what_changes": "the precursor"}, {"series": "Selective deposition: MoCl₅ [molybdenum pentachloride] on a layer of each inhibitor on amorphous HfO₂ with 6.7 OH per nm²", "what_changes": "the inhibitor"}], "method": {"slab": "The slab was cut from a glass that the learned potential PET-MAD-S 1.6 quenched from the melt, and that r²SCAN+rVV10 relaxed to zero stress. Its lower part is held, and carries three split water molecules. That potential placed the water, and annealed the slab, and r²SCAN+rVV10 then chose among several forms. Learned potentials proposed the layer's packing. For this record DFT relaxed all but the 49 held atoms of the slab's 139 (Hf₂₈Si₂C₈H₃₆N₂O₆₃), in a periodic cell of 11.05 by 10.82 Å at 92° (1.19 nm²) that is 30 Å high. Those atoms and that height are the full layer's.", "dft": "Plane-wave PAW DFT, with a cutoff of 540 eV (around which the plane waves fade out), the Γ point alone, Gaussian smearing of 0.01 eV and a dipole correction. Each gas is one molecule in a box, at the same cutoff. Structures were converged on r²SCAN+rVV10's own forces, to 0.05 eV/Å, or at worst 0.1, unless a doubt says otherwise, by our optimiser, in which a learned potential only chooses the next point. Each energy is then a single point with a search for lower electronic states, magnetic ones included. The values in HSE06-D3(BJ), optB88-vdW and rev-vdW-DF2 are such single points on r²SCAN+rVV10's structures, and not those methods' own minima or saddles.", "search": "The structures were proposed by the potential PET-MAD (PET-MAD-S 1.6, learned from r²SCAN without spin), with D3(BJ) added. For binding, the whole precursor was dropped on the layer from up to 32 starts, and the lowest were briefly annealed with the layer. A reaction's own start counts as bound too, unless the potential's way in to it has a hump that would hinder it. A lower start behind such a hump is noted, or listed as a reaction if it binds by over 1.8 eV. Each search's energies count from the lowest, in DFT, of a few forms of the layer alone, among them any lower one that it had itself made. These reactions were searched, unless a note says otherwise: the sort that is fastest on the clean face and up to two others, at the roomiest places that the layer leaves, and the likeliest of a few sorts of attack on the inhibitor. For each, the precursor was lowered into the layer from up to 32 starts, held with its bonds half made, and annealed. The lowest structures were climbed to saddles, or scanned along those bonds. Where the top was low, the precursor was also drawn back out by stages, to look for a higher point on its way in. DFT then converged the best path's top and its products, but didn't follow the path between them. A saddle has a negative curvature in DFT along the reacting bonds, and may have soft unstable motions besides. Where none was reached, the top is a structure that springs held, without the springs' energy, which can lie above or below the true saddle. Where the way in has a top too, the values are for the one whose free energy at 500 K is estimated to be higher, and each rate takes whichever is higher by its own method and temperature. A second learned potential also annealed some of the best structures, and its structure is used where DFT found that clearly lower. A lower pose or path, or another reaction altogether, may exist.", "warnings": "The optimiser's points go through the program's interface for dynamics, which can warn of a trajectory's energy whenever the search jumps to an unrelated structure. A real change of electronic state at a given structure shows against its single point, and is then listed as a doubt.", "states": "All of these are r²SCAN+rVV10's, unless a key names another method. An atom's number is its place in the cell, and a bonded neighbour is any atom within about 1.3 times the sum of the covalent radii, which at a saddle can be a mere contact. Energies count from the surface before the step, with any arriving gas far away. Atoms' moments are Hirshfeld's. A slab's gap and edges are those of the whole thin slab at its k-points, surface states and underside included, so they aren't the material's own. The dipole is the whole cell's, and is positive where its positive end is on top. The room above a site is the mean distance to the inhibitors' nearest heavy atom from points 1.5, 3 and 4.5 Å above it, each counted up to 6 Å. Positions are those of the precursor and the atoms that hold it, with the vacuum along +z.", "rates": "Rates are by transition-state theory, from each named method's energies on r²SCAN+rVV10's structures, with a value for each temperature. The spread is the range of the methods' logarithms. rev-vdW-DF2 and optB88-vdW are close kin, so their agreement shows little. Gases are ideal, with their translation, rigid rotation, symmetry number and spin. Calculated vibrations are r²SCAN+rVV10's harmonic ones, of the whole molecule and of the surface's light atoms that it engages. A small imaginary one counts as real, and any under 50 cm⁻¹ is raised to that. Vibrations from the clean face are r²SCAN+rVV10's harmonic ones for the same sort of state without the inhibitor, so they leave out any entropy that crowding takes. Estimated vibrations come from a rule of ours, which turns a gas's rigid motions into soft vibrations and is fitted to calculated ones, so their prefactors are only typical ones. On 919 calculated states, most of them outside that fit, it misses the free energy's thermal part by 12% on average (about 13-fold in a rate at 280 °C), and by far more with bulky ligands, so it's shifted to match a like calculated state where there is one. Every site is taken to cover 0.2 nm², to match the calculated one, to ignore its neighbours and to trap each molecule that strikes it while it's empty. Desorption follows from that by detailed balance. “At once” marks a constant over kT/h, about 10¹³ s⁻¹, where this theory fails and no spread is given. A reaction's rate is how fast an unreacted site is converted for good, if that were its only reaction. A product can fall back until its by-product leaves, or until a further step uses it up, which is assumed to take a second. Only the time that a site spends unreacted is counted, so a rate can exceed that step's. The rate includes the wait for a molecule, so it can't exceed the collisions, and methods that all reach that limit may still differ on the barrier. Tunnelling, other conformers and a weakly bound molecule's free gliding are left out, so the spread isn't the whole error. These are single steps on an ideal face, and not rates of growth."}, "known_errors": ["This method's transition states missed our check against measurements: r²SCAN+rVV10 put 18 of 19, mostly of small molecules on silicon and metals, lower against the gas than experiments do, and was off by 0.38 eV on average (76% of their mean size, or 3.7 decades in a rate at 250 °C), and rev-vdW-DF2 by 0.30 eV (59%). A second check judged r²SCAN+rVV10's mean errors by pass marks that we fixed beforehand. Its measurements are mostly of small molecules, and its desorptions mostly of weakly bound ones, near 200 K. The 55 free-energy barriers to desorption from metals were 22% off, mostly too high, which passes, but is no better than guessing one value for all (rev-vdW-DF2 was 30% off, mostly too low, and misses). Without Au and Ag r²SCAN+rVV10's error is 32%, which would miss. The 31 on bare oxides and graphite were 18% off, which passes (rev-vdW-DF2 was 29% off, and misses). The 20 prefactors of desorption were 1.5 decades off, mostly too high, which only just passes, but is no better than guessing one value for all. The 16 free-energy barriers to a first reaction on metals were 26% off, mostly too low, which misses (rev-vdW-DF2 was 26% off, mostly too low, and misses). The 14 free-energy barriers to a layer's decomposition on metals were 51% off, mostly too high, which misses, and is no better than guessing one value for all (rev-vdW-DF2 was 50% off, and misses). The worst was four times too high, in a perfect layer that left its fragments no free site, and 3 more layers gave no value. The 10 chances that a precursor reacts at a collision were 4.2 decades off, too high in 8, which misses, and is no better than guessing one value for all (rev-vdW-DF2 was 4.0 decades off, too high in 8, and misses). About half of those references are our estimates from the dose that saturates a face, whereas the calculation is for its best site. The 12 chances that H₂ or CH₄ reacts at a collision with a metal were 1.6 decades off, too high in 12, which passes (rev-vdW-DF2 was 1.0 decades off, too high in 10, and passes). The 43 full layers' densities were 27% off, which misses. On metals the outcome was right for 42 of 43 molecules that react on heating, and 18 of 27 that leave whole, which misses. Another 5 of its slowest cases hadn't ended. No rate was checked for a precursor of Mo, Ru or Hf, on a native oxide, or for any precursor on a layer.", "The layer is one packing in a small periodic cell, on an ideal slab, and a missing molecule repeats in every cell. A real layer has a range of gaps, and boundaries and dirt, and can spread aside to make room. A co-reactant can also change it, as by hydrolysing a silane's remaining ligands. So these numbers don't say whether a real film grows. No barrier in a layer has been checked against a measurement.", "Forty cases on layers were searched again, from another seed and with twice the effort. In r²SCAN+rVV10, 76 bound states moved by 0.06 eV on average (5% of the binding), and three were lower by 0.2 to 0.9 eV. 126 reactions' tops moved by 0.15 eV (13% of their mean distance from the gas's level): 12 were lower by 0.2 to 1.3 eV, and 14 higher by 0.2 to 1.0. So the fastest rate at 250 °C moved over a hundredfold on 17 of 75 faces. Both searches share their potentials and their rules for sites, and can miss the same path.", "Outside the rates, energies are electronic ones, extrapolated to no smearing, with no zero-point, thermal or entropy terms and no spin–orbit coupling. They hold for this slab and coverage, and the slab's size wasn't varied for this case.", "These are calculated steps on ideal slabs, and no forecast of whether or where a film grows, even where the methods agree. A rule that we built on such steps called 22 of 50 published cases of selective deposition rightly (44%), where always saying “no selectivity” gets 25."], "doubts": ["This is one patch of 1.2 nm² of one glass, whose sites differ from each other and from other patches'."], "on_the_full_layer": {"the_layer_alone": {"room_above_the_roomiest_site_Å": 3.7, "gap_eV": {"r²SCAN+rVV10": 4.33, "HSE06-D3(BJ)": 5.31}, "band_edges_from_the_vacuum_eV": {"r²SCAN+rVV10": {"highest_filled": -5.4, "lowest_empty": -1.07}, "HSE06-D3(BJ)": {"highest_filled": -6.08, "lowest_empty": -0.78}}, "dipole_e_Å": 0.68}, "binding": {"value": {"quantity": "adsorption energy of the whole precursor, which is negative where it binds", "eV": {"r²SCAN+rVV10": -0.79, "HSE06-D3(BJ)": -0.89, "optB88-vdW": -0.91, "rev-vdW-DF2": -0.58}, "agreement": "The slab's 4 methods with dispersion agree on the sign, and span 0.33 eV, or 42% of r²SCAN+rVV10's value."}, "held_by": "hydrogen bonding of its Cl to the face's H", "shortest_distances_Å": {"its Cl to the face's H": 2.35}, "height_of_its_Mo_above_the_undisturbed_layer's_highest_heavy_atom_Å": -0.6, "bader_charge_of_the_bound_molecule_e": -0.4, "notes": ["HSE06-D3(BJ)'s values are less sure, since the program warned of the bound precursor (gap may close)."]}, "reactions": [{"sort": "scission of its Mo–Cl bond", "equation": "MoCl₅ → MoCl₄* + Cl*", "outcome": "DFT converged a saddle. On the way in between the inhibitors, the potential found no hump that lay above both its own top of the reaction and a level 1.1 eV under the gas.", "doubts": ["Some of these results are doubtful; see the notes after them."], "values": [{"quantity": "energy of the saddle, from the layer and the gas apart", "eV": {"r²SCAN+rVV10": -0.48, "HSE06-D3(BJ)": -0.57, "optB88-vdW": -0.48, "rev-vdW-DF2": -0.12}, "agreement": "The slab's 4 methods with dispersion agree on the sign, and span 0.45 eV, or 94% of r²SCAN+rVV10's value."}, {"quantity": "barrier, from the bound precursor to the saddle", "eV": {"r²SCAN+rVV10": 0.31, "HSE06-D3(BJ)": 0.32, "optB88-vdW": 0.42, "rev-vdW-DF2": 0.46}, "agreement": "The slab's 4 methods with dispersion span 0.15 eV, or 48% of r²SCAN+rVV10's value."}, {"quantity": "that top less the same reaction's on the clean face, each from its own reactants apart, in its own cell and at its own best site, which needn't be the same one", "eV": {"r²SCAN+rVV10": 2.09, "HSE06-D3(BJ)": 2.33, "optB88-vdW": 1.88, "rev-vdW-DF2": 2.04}, "agreement": "The slab's 4 methods with dispersion agree on the sign, and span 0.45 eV, or 22% of r²SCAN+rVV10's value."}, {"quantity": "reaction energy with all the products on the surface, from the layer and the gas apart", "eV": {"r²SCAN+rVV10": -2.18, "HSE06-D3(BJ)": -2.62, "optB88-vdW": -2.08, "rev-vdW-DF2": -1.79}, "agreement": "The slab's 4 methods with dispersion agree on the sign, and span 0.83 eV, or 38% of r²SCAN+rVV10's value."}], "states": [{"state": "the reaction's top", "energy_eV": -0.48, "lengths_Å": {"Mo140–O77": 2.7, "Cl141–Hf73": 4.91, "Mo140–Cl141": 2.26, "O77–Hf73": 2.17}, "height_of_its_Mo_above_the_undisturbed_layer's_highest_heavy_atom_Å": -2.2, "bonded_neighbours_Å": {"Hf73": "O59 1.99, O63 2.06, O76 2.07, O77 2.17, O66 2.20, O67 2.28, Cl142 2.86", "O77": "H103 0.99, Hf73 2.17, Hf74 2.56", "Mo140": "Cl144 2.25, Cl141 2.26, Cl145 2.26, Cl143 2.35, Cl142 2.42", "Cl141": "Mo140 2.26"}, "bader_charges_e": {"Hf73": 2.69, "O77": -1.32, "Mo140": 2.0, "Cl141": -0.46}, "moments_muB": {"cell": 1.0, "Mo140": 1.29, "N114": -0.34, "Cl143": 0.11}, "gap_eV": {"r²SCAN+rVV10": 0.29, "HSE06-D3(BJ)": 0.57}, "dipole_e_Å": 0.55}, {"state": "the products on the surface", "energy_eV": -2.18, "lengths_Å": {"Mo140–O77": 1.68, "Cl141–Hf73": 2.51, "Mo140–Cl141": 3.7, "O77–Hf73": 3.9}, "height_of_its_Mo_above_the_undisturbed_layer's_highest_heavy_atom_Å": -1.6, "other_changes_among_the_surface's_own_bonds": "O99–H103 formed, and Hf74–O77 and O77–H103 parted", "bonded_neighbours_Å": {"Hf73": "O59 1.99, O76 2.05, O63 2.05, O66 2.20, O67 2.35, Cl141 2.51, Cl142 2.76", "O77": "Mo140 1.68", "Cl141": "Hf73 2.51, Hf74 2.70"}, "bader_charges_e": {"Hf73": 2.65, "O77": -0.81, "Mo140": 2.2, "Cl141": -0.71}, "moments_muB": {"cell": 1.0, "Mo140": 0.81}, "gap_eV": {"r²SCAN+rVV10": 1.43, "HSE06-D3(BJ)": 2.41}, "dipole_e_Å": -0.09}], "positions_Å": {"the reaction's top": "O59 7.00 -0.34 13.53; O63 8.85 1.73 14.21; O66 6.51 1.87 15.06; O67 8.25 -2.04 14.84; Hf73 7.93 0.19 15.21; Hf74 4.79 1.46 15.93; O76 9.94 -0.29 15.32; O77 6.59 -0.08 16.89; H103 6.41 -1.05 16.92; Mo140 8.15 0.30 19.06; Cl141 6.45 1.65 19.66; Cl142 8.87 1.84 17.35; Cl143 7.53 -1.13 20.83; Cl144 8.99 -1.54 18.06; Cl145 9.79 1.09 20.40"}, "notes_on_the_results": {"doubts": ["Its saddle wasn't followed down to the reactants and the products.", "The search drew one of the face's own O atoms 2.1 Å up in the products, and the energies include that. No barrier to that was calculated."]}}, {"sort": "exchange of its Cl with the face's O–H", "equation": "O–H* + MoCl₅ → O–MoCl₄* + HCl"}, {"sort": "an attack across the Si–O bond that anchors the inhibitor", "equation": "O–[C₄H₁₂NSi]* + MoCl₅ → O–MoCl₄* + [C₄H₁₂NSi]Cl", "outcome": "DFT converged a saddle. On the way in between the inhibitors, the potential found no hump that lay above both its own top of the reaction and a level 1.1 eV under the gas.", "doubts": ["Some of these results are doubtful; see the notes after them."], "values": [{"quantity": "energy of the saddle, from the layer and the gas apart", "eV": {"r²SCAN+rVV10": -0.17, "HSE06-D3(BJ)": -0.43, "optB88-vdW": -0.26, "rev-vdW-DF2": -0.01}, "agreement": "The slab's 4 methods with dispersion agree on the sign, and span 0.42 eV, or 247% of r²SCAN+rVV10's value."}, {"quantity": "barrier, from the bound precursor to the saddle", "eV": {"r²SCAN+rVV10": 0.62, "HSE06-D3(BJ)": 0.46, "optB88-vdW": 0.65, "rev-vdW-DF2": 0.58}, "agreement": "The slab's 4 methods with dispersion span 0.19 eV, or 31% of r²SCAN+rVV10's value."}, {"quantity": "reaction energy with all the products on the surface, from the layer and the gas apart", "eV": {"r²SCAN+rVV10": -1.22, "HSE06-D3(BJ)": -1.46, "optB88-vdW": -1.3, "rev-vdW-DF2": -1.0}, "agreement": "The slab's 4 methods with dispersion agree on the sign, and span 0.46 eV, or 38% of r²SCAN+rVV10's value."}, {"quantity": "reaction energy with its last product in the gas, from the layer and the gas apart", "eV": {"r²SCAN+rVV10": -0.47, "HSE06-D3(BJ)": -0.56, "optB88-vdW": -0.29, "rev-vdW-DF2": -0.35}, "agreement": "The slab's 4 methods with dispersion agree on the sign, and span 0.27 eV, or 57% of r²SCAN+rVV10's value."}], "states": [{"state": "the reaction's top", "energy_eV": -0.17, "lengths_Å": {"Si104–Cl141": 2.39, "Mo140–O102": 1.74, "Si104–O102": 2.1, "Mo140–Cl141": 2.54}, "height_of_its_Mo_above_the_undisturbed_layer's_highest_heavy_atom_Å": -0.5, "bonded_neighbours_Å": {"O102": "Mo140 1.74, Si104 2.10", "Si104": "N114 1.73, C105 1.87, C109 1.88, O102 2.10, Cl141 2.39", "Cl141": "Si104 2.39, Mo140 2.54"}, "bader_charges_e": {"O102": -0.98, "Si104": 2.97, "Mo140": 2.21, "Cl141": -0.65}, "moments_muB": {"cell": 1.0, "Mo140": 0.82}, "gap_eV": {"r²SCAN+rVV10": 1.4, "HSE06-D3(BJ)": 2.44}, "dipole_e_Å": -0.28}, {"state": "the products on the surface", "energy_eV": -1.22, "lengths_Å": {"Si104–Cl141": 2.2, "Mo140–O102": 1.73, "Si104–O102": 4.2, "Mo140–Cl141": 2.65}, "height_of_its_Mo_above_the_undisturbed_layer's_highest_heavy_atom_Å": -1.1, "bonded_neighbours_Å": {"O102": "Mo140 1.73, Hf55 2.31", "Si104": "N114 1.69, C105 1.84, C109 1.85, Cl141 2.20", "Cl141": "Si104 2.20, Mo140 2.65"}, "bader_charges_e": {"O102": -0.94, "Si104": 2.99, "Mo140": 2.22, "Cl141": -0.73}, "moments_muB": {"cell": 1.0, "Mo140": 0.82}, "gap_eV": {"r²SCAN+rVV10": 1.4, "HSE06-D3(BJ)": 2.4}, "dipole_e_Å": 0.23}, {"state": "the surface without what leaves", "energy_eV": -0.47, "lengths_Å": {"Mo140–O102": 1.72}, "height_of_its_Mo_above_the_undisturbed_layer's_highest_heavy_atom_Å": -1.0, "bonded_neighbours_Å": {"O102": "Mo140 1.72, Hf55 2.31"}, "bader_charges_e": {"O102": -0.95, "Mo140": 2.21}, "moments_muB": {"cell": 1.0, "Mo140": 0.78}, "gap_eV": {"r²SCAN+rVV10": 1.17, "HSE06-D3(BJ)": 2.16}, "dipole_e_Å": 0.1}], "notes_on_the_results": {"doubts": ["Its saddle wasn't followed down to the reactants and the products.", "Bonds that the equation doesn't show have changed in the reaction's top (Hf55–O102 parted), and its energy includes that."]}}], "rates": {"celsius": [250, 400, 550], "gas_pressure_Pa": 10, "log10_collisions_with_a_site_per_second": [4.1, 4.1, 4.0], "the_whole_molecule": {"vibrations": "estimated", "entropy_of_adsorption_J_per_mol_K_at_400_C_and_1_bar": -166, "desorption": {"log10_prefactor_per_second_at_400_C": 16.5, "arrhenius_activation_energy_eV_at_400_C": {"r²SCAN+rVV10": 0.64, "optB88-vdW": 0.76, "HSE06-D3(BJ)": 0.75}, "log10_rate_constant_per_second": {"r²SCAN+rVV10": [10.3, 11.7, 12.6], "rev-vdW-DF2": [12.3, "at once", "at once"], "optB88-vdW": [9.2, 10.9, 11.9], "HSE06-D3(BJ)": [9.3, 11.0, 12.0], "spread": [3.1, null, null]}}, "log10_share_of_sites_taken_if_it_did_not_react": {"r²SCAN+rVV10": [-6.2, -7.6, -8.5], "rev-vdW-DF2": [-8.1, -9.2, -9.8], "optB88-vdW": [-5.0, -6.8, -7.8], "HSE06-D3(BJ)": [-5.2, -6.9, -7.9], "spread": [3.1, 2.4, 2.0]}}, "reactions": [{"equation": "MoCl₅ → MoCl₄* + Cl*", "note": "By r²SCAN+rVV10 at 550 °C its product mostly falls back, so its rate rests on the assumed further step, and would be higher if that is quicker.", "vibrations": "calculated and from the clean face and estimated", "over_its_transition_state_from_the_bound_molecule": {"log10_prefactor_per_second_at_400_C": 11.2, "arrhenius_activation_energy_eV_at_400_C": {"r²SCAN+rVV10": 0.3, "rev-vdW-DF2": 0.45, "optB88-vdW": 0.42, "HSE06-D3(BJ)": 0.32}, "log10_rate_constant_per_second": {"r²SCAN+rVV10": [8.3, 8.9, 9.4], "rev-vdW-DF2": [6.8, 7.8, 8.4], "optB88-vdW": [7.2, 8.1, 8.7], "HSE06-D3(BJ)": [8.2, 8.8, 9.3], "spread": [1.5, 1.1, 1.0]}}, "log10_reverse_rate_constant_per_second": {"r²SCAN+rVV10": [-3.9, -0.2, 2.1], "rev-vdW-DF2": [-3.6, -0.1, 2.2], "optB88-vdW": [-3.0, 0.5, 2.6], "HSE06-D3(BJ)": [-7.3, -2.9, -0.1], "spread": [4.3, 3.4, 2.7]}, "log10_rate_of_first_reaching_its_product_per_site_per_second": {"r²SCAN+rVV10": [2.1, 1.3, 0.8], "rev-vdW-DF2": [-1.3, -1.4, -1.4], "optB88-vdW": [2.2, 1.3, 0.8], "HSE06-D3(BJ)": [2.9, 2.0, 1.3], "spread": [4.2, 3.4, 2.7]}, "log10_rate_per_site_per_second_if_it_were_the_only_reaction": {"r²SCAN+rVV10": [2.1, 1.1, -1.2], "rev-vdW-DF2": [-1.3, -1.6, -3.6], "optB88-vdW": [2.2, 0.7, -1.8], "HSE06-D3(BJ)": [2.9, 2.0, 1.1], "spread": [4.2, 3.6, 4.7]}}, {"equation": "O–H* + MoCl₅ → O–MoCl₄* + HCl"}, {"equation": "O–[C₄H₁₂NSi]* + MoCl₅ → O–MoCl₄* + [C₄H₁₂NSi]Cl, where the inhibitor's group is in square brackets", "vibrations": "estimated", "over_its_transition_state_from_the_bound_molecule": {"log10_prefactor_per_second_at_400_C": 11.2, "log10_rate_constant_per_second": {"r²SCAN+rVV10": [5.3, 6.6, 7.4], "rev-vdW-DF2": [5.7, 6.9, 7.7], "optB88-vdW": [5.0, 6.4, 7.3], "HSE06-D3(BJ)": [6.9, 7.8, 8.4], "spread": [1.9, 1.4, 1.1]}}, "log10_rate_per_site_per_second_if_it_were_the_only_reaction": {"r²SCAN+rVV10": [-0.9, -1.0, -1.1], "rev-vdW-DF2": [-2.4, -2.2, -2.1], "optB88-vdW": [0.0, -0.4, -0.5], "HSE06-D3(BJ)": [1.7, 0.9, 0.5], "spread": [4.1, 3.1, 2.6]}}]}}, "on_the_layer_with_one_molecule_missing": {"doubts": ["Some of these results are doubtful; see the notes after them."], "the_layer_alone": {"room_above_the_roomiest_site_Å": 5.7, "gap_eV": {"r²SCAN+rVV10": 4.3, "HSE06-D3(BJ)": 5.3}, "band_edges_from_the_vacuum_eV": {"r²SCAN+rVV10": {"highest_filled": -5.47, "lowest_empty": -1.17}, "HSE06-D3(BJ)": {"highest_filled": -6.18, "lowest_empty": -0.87}}, "dipole_e_Å": 0.61}, "binding": {"doubts": ["Some of these results are doubtful; see the notes after them."], "value": {"quantity": "adsorption energy of the whole precursor, which is negative where it binds", "eV": {"r²SCAN+rVV10": -0.95, "HSE06-D3(BJ)": -1.11, "optB88-vdW": -1.05, "rev-vdW-DF2": -0.74}, "agreement": "The slab's 4 methods with dispersion agree on the sign, and span 0.37 eV, or 39% of r²SCAN+rVV10's value."}, "held_by": "bonding of its Cl to the face's Hf and hydrogen bonding of its Cl to the face's H", "shortest_distances_Å": {"its Cl to the face's H": 2.33, "its Cl to the face's Hf": 3.02}, "height_of_its_Mo_above_the_undisturbed_layer's_highest_heavy_atom_Å": -2.2, "bader_charge_of_the_bound_molecule_e": -0.27, "notes": ["HSE06-D3(BJ)'s values are less sure, since the program warned of the bound precursor (gap may close)."], "notes_on_the_results": {"doubts": ["r²SCAN+rVV10 gives the bound precursor a fractional moment (1.42), as when it spreads a charge too widely."]}}, "reactions": [{"sort": "scission of its Mo–Cl bond", "equation": "MoCl₅ → MoCl₄* + Cl*"}, {"sort": "exchange of its Cl with the face's O–H", "equation": "O–H* + MoCl₅ → O–MoCl₄* + HCl", "outcome": "DFT converged a saddle. On the way in between the inhibitors, the potential found no hump that lay above both its own top of the reaction and a level 1.1 eV under the gas. That top lies below the bound precursor, so no barrier from there was found.", "doubts": ["Some of these results are doubtful; see the notes after them."], "values": [{"quantity": "energy of the saddle, from the layer and the gas apart", "eV": {"r²SCAN+rVV10": -1.47, "HSE06-D3(BJ)": -1.82, "optB88-vdW": -1.43, "rev-vdW-DF2": -1.18}, "agreement": "The slab's 4 methods with dispersion agree on the sign, and span 0.64 eV, or 44% of r²SCAN+rVV10's value."}, {"quantity": "that top less the same reaction's on the clean face, each from its own reactants apart, in its own cell and at its own best site, which needn't be the same one", "eV": {"r²SCAN+rVV10": 0.47, "HSE06-D3(BJ)": 0.54, "optB88-vdW": 0.46, "rev-vdW-DF2": 0.46}, "agreement": "The slab's 4 methods with dispersion agree on the sign, and span 0.08 eV, or 17% of r²SCAN+rVV10's value."}, {"quantity": "reaction energy with all the products on the surface, from the layer and the gas apart", "eV": {"r²SCAN+rVV10": -1.77, "HSE06-D3(BJ)": -2.21, "optB88-vdW": -1.84, "rev-vdW-DF2": -1.54}, "agreement": "The slab's 4 methods with dispersion agree on the sign, and span 0.67 eV, or 38% of r²SCAN+rVV10's value."}, {"quantity": "reaction energy with its last product in the gas, from the layer and the gas apart", "eV": {"r²SCAN+rVV10": -1.33, "HSE06-D3(BJ)": -1.72, "optB88-vdW": -1.39, "rev-vdW-DF2": -1.16}, "agreement": "The slab's 4 methods with dispersion agree on the sign, and span 0.56 eV, or 42% of r²SCAN+rVV10's value."}], "states": [{"state": "the reaction's top", "energy_eV": -1.47, "lengths_Å": {"H98–Cl124": 1.49, "Mo123–O82": 1.73, "O97–H98": 1.31, "H96–O97": 0.97, "Mo123–Cl124": 4.92, "O82–H96": 2.8}, "height_of_its_Mo_above_the_undisturbed_layer's_highest_heavy_atom_Å": -2.3, "other_changes_among_the_surface's_own_bonds": "Hf64–O82 parted", "bonded_neighbours_Å": {"O82": "Mo123 1.73, Hf74 2.29", "H96": "O97 0.97", "O97": "H96 0.97, Hf79 2.27, Hf55 2.28", "H98": "Cl124 1.49", "Cl124": "H98 1.49, Hf79 3.08"}, "bader_charges_e": {"O82": -1.02, "H96": 0.61, "O97": -1.28, "H98": 0.51, "Mo123": 2.21, "Cl124": -0.6}, "moments_muB": {"cell": 1.0, "Mo123": 0.8}, "gap_eV": {"r²SCAN+rVV10": 1.55, "HSE06-D3(BJ)": 2.67}, "dipole_e_Å": -0.13}, {"state": "the products on the surface", "energy_eV": -1.77, "lengths_Å": {"H98–Cl124": 1.31, "Mo123–O82": 1.71, "O97–H98": 3.63, "H96–O97": 0.97, "Mo123–Cl124": 4.53, "O82–H96": 3.13}, "height_of_its_Mo_above_the_undisturbed_layer's_highest_heavy_atom_Å": -2.2, "other_changes_among_the_surface's_own_bonds": "O51–Hf55 and Hf64–O82 parted", "bonded_neighbours_Å": {"O82": "Mo123 1.71, Hf74 2.28", "H96": "O97 0.97", "O97": "H96 0.97, Hf79 2.12, Hf55 2.14", "H98": "Cl124 1.31", "Mo123": "O82 1.71, Cl125 2.30, Cl127 2.33, Cl128 2.33, Cl126 2.34", "Cl124": "H98 1.31"}, "bader_charges_e": {"O82": -0.97, "H96": 0.62, "O97": -1.33, "H98": 0.36, "Mo123": 2.22, "Cl124": -0.4}, "moments_muB": {"cell": 1.0, "Mo123": 0.8}, "gap_eV": {"r²SCAN+rVV10": 1.57, "HSE06-D3(BJ)": 2.55}, "dipole_e_Å": 0.01}, {"state": "the surface without what leaves", "energy_eV": -1.33, "lengths_Å": {"Mo123–O82": 1.74, "H96–O97": 0.97, "O82–H96": 3.21}, "height_of_its_Mo_above_the_undisturbed_layer's_highest_heavy_atom_Å": -2.6, "other_changes_among_the_surface's_own_bonds": "O51–Hf55 parted", "bonded_neighbours_Å": {"O82": "Mo123 1.74, Hf74 2.44, Hf64 2.50", "H96": "O97 0.97", "O97": "H96 0.97, Hf79 2.12, Hf55 2.14", "Mo123": "O82 1.74, Cl125 2.27, Cl126 2.28, Cl128 2.35, Cl127 2.37"}, "bader_charges_e": {"O82": -1.02, "H96": 0.61, "O97": -1.32, "Mo123": 2.21}, "moments_muB": {"cell": 1.0, "Mo123": 0.8}, "gap_eV": {"r²SCAN+rVV10": 1.44, "HSE06-D3(BJ)": 2.56}, "dipole_e_Å": 0.12}], "positions_Å": {"the reaction's top": "Hf55 4.22 4.86 16.85; Hf74 4.69 12.33 16.02; Hf79 1.56 14.13 15.11; O82 3.24 11.05 17.24; H96 2.42 13.66 17.85; O97 2.09 14.39 17.30; H98 0.81 14.19 17.49; Mo123 3.02 10.60 18.90; Cl124 -0.54 13.59 17.30; Cl125 4.68 11.51 20.20; Cl126 1.22 9.22 19.20; Cl127 4.32 8.66 19.04; Cl128 1.69 12.32 19.72"}, "notes_on_the_results": {"doubts": ["Its saddle wasn't followed down to the reactants and the products."]}}, {"sort": "an attack across the Si–O bond that anchors the inhibitor", "equation": "O–[C₄H₁₂NSi]* + MoCl₅ → O–MoCl₄* + [C₄H₁₂NSi]Cl"}], "rates": {"celsius": [250, 400, 550], "gas_pressure_Pa": 10, "log10_collisions_with_a_site_per_second": [4.1, 4.1, 4.0], "the_whole_molecule": {"vibrations": "estimated", "entropy_of_adsorption_J_per_mol_K_at_400_C_and_1_bar": -214, "desorption": {"log10_prefactor_per_second_at_400_C": 19.1, "arrhenius_activation_energy_eV_at_400_C": {"r²SCAN+rVV10": 0.89, "optB88-vdW": 0.99, "HSE06-D3(BJ)": 1.05}, "log10_rate_constant_per_second": {"r²SCAN+rVV10": [10.5, 12.4, "at once"], "rev-vdW-DF2": [12.5, "at once", "at once"], "optB88-vdW": [9.5, 11.7, 13.0], "HSE06-D3(BJ)": [8.9, 11.2, 12.6], "spread": [3.6, null, null]}}, "log10_share_of_sites_taken_if_it_did_not_react": {"r²SCAN+rVV10": [-6.3, -8.3, -9.6], "rev-vdW-DF2": [-8.4, -9.9, -10.9], "optB88-vdW": [-5.4, -7.6, -9.0], "HSE06-D3(BJ)": [-4.8, -7.1, -8.6], "spread": [3.6, 2.8, 2.3]}}, "reactions": [{"equation": "MoCl₅ → MoCl₄* + Cl*"}, {"equation": "O–H* + MoCl₅ → O–MoCl₄* + HCl", "vibrations": "estimated", "over_its_transition_state_from_the_bound_molecule": {"log10_rate_constant_per_second": {"r²SCAN+rVV10": ["at once", "at once", "at once"], "rev-vdW-DF2": ["at once", "at once", "at once"], "optB88-vdW": ["at once", "at once", "at once"], "HSE06-D3(BJ)": ["at once", "at once", "at once"]}}, "log10_reverse_rate_constant_per_second": {"r²SCAN+rVV10": [9.9, 10.6, 11.1], "rev-vdW-DF2": [9.3, 10.2, 10.7], "optB88-vdW": [8.8, 9.7, 10.4], "HSE06-D3(BJ)": [9.0, 9.9, 10.5], "spread": [1.1, 0.9, 0.7]}, "desorption_of_its_by_product": {"log10_rate_constant_per_second": {"r²SCAN+rVV10": ["at once", "at once", "at once"], "rev-vdW-DF2": ["at once", "at once", "at once"], "optB88-vdW": ["at once", "at once", "at once"], "HSE06-D3(BJ)": [12.8, "at once", "at once"]}}, "log10_chance_that_a_colliding_molecule_reacts_before_it_leaves": {"r²SCAN+rVV10": [0.0, 0.0, 0.0], "rev-vdW-DF2": [0.0, 0.0, 0.0], "optB88-vdW": [0.0, 0.0, 0.0], "HSE06-D3(BJ)": [0.0, 0.0, 0.0], "spread": [0.0, 0.0, 0.0]}, "log10_rate_per_site_per_second_if_it_were_the_only_reaction": {"r²SCAN+rVV10": [4.1, 4.1, 4.0], "rev-vdW-DF2": [4.1, 4.1, 4.0], "optB88-vdW": [4.1, 4.1, 4.0], "HSE06-D3(BJ)": [4.1, 4.1, 4.0], "spread": [0.0, 0.0, 0.0]}}, {"equation": "O–[C₄H₁₂NSi]* + MoCl₅ → O–MoCl₄* + [C₄H₁₂NSi]Cl, where the inhibitor's group is in square brackets", "vibrations": "estimated", "over_its_transition_state_from_the_bound_molecule": {"log10_prefactor_per_second_at_400_C": 13.2, "log10_rate_constant_per_second": {"r²SCAN+rVV10": [5.2, 7.0, 8.1], "rev-vdW-DF2": [5.4, 7.1, 8.3], "optB88-vdW": [4.6, 6.5, 7.7], "HSE06-D3(BJ)": [4.9, 6.7, 7.9], "spread": [0.8, 0.6, 0.6]}}, "log10_rate_per_site_per_second_if_it_were_the_only_reaction": {"r²SCAN+rVV10": [-1.1, -1.3, -1.4], "rev-vdW-DF2": [-3.0, -2.7, -2.6], "optB88-vdW": [-0.8, -1.1, -1.2], "HSE06-D3(BJ)": [0.1, -0.4, -0.7], "spread": [3.1, 2.3, 1.9]}}]}, "notes_on_the_results": {"doubts": ["D3's coefficients for Mo switch near these structures, by a step of about 0.12 eV for each such atom, so HSE06-D3(BJ)'s values are less sure."]}}, "run_times": ["annealing of the layer with the learned potential PET-MAD and D3(BJ), 2 runs (122 to 139 atoms): 236 to 352 s each on 16 vCPUs (AMD EPYC).", "search for the precursor's poses on the layer with the learned potential PET-MAD and D3(BJ), 2 runs (128 to 145 atoms): 538 to 546 s each on 16 vCPUs (AMD EPYC).", "search for the precursor's reaction in the layer with the learned potential PET-MAD and D3(BJ), 6 runs (128 to 145 atoms): 1,817 to 3,050 s each on 16 vCPUs (AMD EPYC).", "r²SCAN+rVV10 relaxation of a molecule in the DFT code, with the learned potential PET-MAD choosing the steps, 4 runs (2 to 19 atoms): 15 to 104 s each on 8 vCPUs (AMD EPYC, Intel Xeon).", "r²SCAN+rVV10 single point of a molecule in the DFT code, with a search for lower electronic states, 4 runs (2 to 19 atoms): 16 to 90 s each on 8 vCPUs (AMD EPYC, Intel Xeon).", "r²SCAN+rVV10 relaxation, with the learned potential PET-MAD choosing the steps, 23 runs (109 to 145 atoms): 28 to 1,083 s each on 16 vCPUs (AMD EPYC, Intel Xeon).", "anneals by molecular dynamics, and relaxations with a learned potential, and not DFT, 9 runs (128 to 145 atoms): 55 to 186 s each on one shared H100.", "r²SCAN+rVV10 single point, with a search for lower electronic states, 19 runs (109 to 145 atoms): 110 to 895 s each on 16 vCPUs (AMD EPYC, Intel Xeon).", "r²SCAN+rVV10 search for a saddle in the DFT code, with the learned potential PET-MAD choosing the steps, 6 runs (128 to 145 atoms): 390 to 2,157 s each on 16 vCPUs (AMD EPYC, Intel Xeon).", "rev-vdW-DF2 single point, with a search for lower electronic states, 2 runs (122 to 139 atoms): 58 to 83 s each on 16 vCPUs (AMD EPYC, Intel Xeon).", "optB88-vdW single point, with a search for lower electronic states, 2 runs (122 to 139 atoms): 61 to 69 s each on 16 vCPUs (AMD EPYC).", "HSE06-D3(BJ) single point, with a search for lower electronic states, 2 runs (122 to 139 atoms): 23 to 28 s each on one H100.", "rev-vdW-DF2 single point of a molecule in the DFT code, with a search for lower electronic states, 4 runs (2 to 19 atoms): 15 to 139 s each on 8 vCPUs (AMD EPYC, Intel Xeon).", "optB88-vdW single point of a molecule in the DFT code, with a search for lower electronic states, 4 runs (2 to 19 atoms): 11 to 144 s each on 8 vCPUs (AMD EPYC, Intel Xeon).", "HSE06-D3(BJ) single point of a molecule in the DFT code, with a search for lower electronic states (6 atoms): 16 s on one H200.", "HSE06-D3(BJ) single point of a molecule in the DFT code, with a search for lower electronic states (2 atoms): 14 s on 8 vCPUs (AMD EPYC).", "HSE06-D3(BJ) single point of a molecule in the DFT code, with a search for lower electronic states, 2 runs (19 atoms): 26 to 76 s each on 16 vCPUs (AMD EPYC, Intel Xeon).", "rev-vdW-DF2 single points on 8 structures in the DFT code, with a search for lower electronic states (145 atoms): 2,850 s on 16 vCPUs (Intel Xeon).", "optB88-vdW single points on 8 structures in the DFT code, with a search for lower electronic states (145 atoms): 1,022 s on 16 vCPUs (AMD EPYC).", "HSE06-D3(BJ) single points on 8 structures in the DFT code, with a search for lower electronic states (145 atoms): 18,396 s on 16 vCPUs (Intel Xeon).", "r²SCAN+rVV10 force constants by finite differences in the DFT code, 2 runs (139 to 145 atoms): 348 to 1,139 s each on 16 vCPUs (AMD EPYC, Intel Xeon).", "r²SCAN+rVV10 force constants by finite differences in the DFT code (6 atoms): 446 s on 8 vCPUs (AMD EPYC).", "r²SCAN+rVV10 held relaxation, with the learned potential PET-MAD choosing the steps, 2 runs (128 atoms): 185 to 1,399 s each on 16 vCPUs (AMD EPYC, Intel Xeon).", "rev-vdW-DF2 single points on 9 structures in the DFT code, with a search for lower electronic states (128 atoms): 1,068 s on 16 vCPUs (AMD EPYC).", "optB88-vdW single points on 9 structures in the DFT code, with a search for lower electronic states (128 atoms): 2,369 s on 16 vCPUs (Intel Xeon).", "HSE06-D3(BJ) single points on 9 structures in the DFT code, with a search for lower electronic states (128 atoms): 5,965 s on 16 vCPUs (AMD EPYC)."]}